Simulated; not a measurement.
{"formula": "KB5O7(OH)2·H2O", "space_group": "P2_1/c", "property": "band gap", "method": {"name": "HSE06, without phonons or spin–orbit coupling, but for the values that name the coupling", "program": "dft"}, "values": {"band_gap_eV": 8.16, "gap_type": "direct", "valence_top_at": "Γ", "conduction_bottom_at": "Γ", "least_direct_gap_eV": 8.16, "band_gap_with_spin_orbit_eV": 8.16}, "structure": {"cell": {"a": 9.415, "b": 7.384, "c": 11.275, "beta": 97.55}, "sites": [["K", "4e", 0.1705, 0.068, 0.2331], ["H", "4e", 0.4057, 0.1784, 0.4848], ["H", "4e", 0.4071, 0.6925, 0.78], ["H", "4e", 0.4431, 0.6572, 0.6071], ["H", "4e", 0.4596, 0.0664, 0.7238], ["B", "4e", 0.068, 0.6917, 0.0656], ["B", "4e", 0.1329, 0.0921, 0.9281], ["B", "4e", 0.2041, 0.5497, 0.2451], ["B", "4e", 0.2485, 0.0242, 0.5372], ["B", "4e", 0.3297, 0.6133, 0.4501], ["O", "4e", 0.042, 0.1981, 0.986], ["O", "4e", 0.1062, 0.6854, 0.1851], ["O", "4e", 0.1202, 0.0775, 0.8081], ["O", "4e", 0.1387, 0.5909, 0.9884], ["O", "4e", 0.2358, -0.0021, 1.0023], ["O", "4e", 0.2776, 0.05, 0.6574], ["O", "4e", 0.3134, 0.6385, 0.33], ["O", "4e", 0.3189, 0.1098, 0.4557], ["O", "4e", 0.4377, 0.6975, 0.5208], ["O", "4e", 0.4432, 0.5895, 0.7371]], "relaxed_in": "r²SCAN+rVV10", "starting_structure": "a measured one from the Crystallography Open Database"}, "ground_state": {"method": "r²SCAN+rVV10", "program": "dft", "energy_above_hull_meV_per_atom": 0, "band_gap_eV": 6.84, "magnetic_order": "none"}, "notes_on_the_results": {"notes": ["Spin–orbit coupling doesn't change the gap in r²SCAN on this structure, and so is taken not to change HSE06's."], "on_the_method": {"known_error": "In our tests on 19 crystals other than halides to which it gave over 6 eV, HSE06 missed the measured gap, mostly an edge of absorption, by 0.65 eV on average, and was usually too narrow."}}, "run_times": {"this_property": ["HSE06 single point with band energies (80 atoms, 8 k-points, bands at 4 k-points): 25 s on 32 vCPUs (AMD EPYC).", "r²SCAN single point, 2 runs (80 atoms): 12 s (18 k-points) and 20 s (60 k-points) on 16 vCPUs (AMD EPYC).", "r²SCAN single point with band energies, 2 runs (80 atoms, 18 k-points): 12 s (bands at 5 k-points) and 33 s (bands at 58 k-points) on 16 vCPUs (AMD EPYC).", "r²SCAN+SOC single point with band energies (80 atoms, 18 k-points, with a search for the band edges over many further k-points): 53 s on 16 vCPUs (AMD EPYC).", "Together these used 48 vCPU-minutes.", "Of these, the runs added for a study of the band edges with spin–orbit coupling (methods run: r²SCAN, r²SCAN+SOC) used 35 vCPU-minutes.", "A calculation may also rest on runs that weren't added for it."]}}